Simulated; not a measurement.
{"formula": "TiNbSi2As2", "space_group": "P4mm", "property": "relaxed structure and formation energy", "method": {"name": "r²SCAN", "program": "dft", "known_error": "On compounds other than oxides and halides in our tests, it missed measured formation enthalpies by 0.06 eV per atom and volumes by 1.6% on average. Its competing phases and elements may have used any of our builds. Put on one zero, their energies agreed within 0.13 meV per atom in nine of ten, but about one magnetic run in fifty ended in another state."}, "notes": ["A learned potential took the relaxation's first steps, and DFT finished it. No distortion of lower symmetry was looked for, except any that an order of spins or orbitals brings, so the crystal may be unstable against one.", "The hull is built from a list of measured and predicted phases of these elements, in the same method. Most of those were relaxed by a learned potential and then loosely by DFT, which in a few left the potential's cell as it was.", "In our tests the cohesive energies of 22 transition metals missed by 0.4 eV per atom on average, and a compound carries its elements' errors in proportion.", "The states at the Fermi level are averaged over about 0.1 eV.", "A label such as As1 counts that element's sites, in the structure's order.", "Our list of phases has no other structure of this formula, so none was compared."], "structure": {"cell": {"a": 3.483, "c": 7.88}, "sites": [["Ti", "1a", 0, 0, 0], ["Nb", "1b", 0.5, 0.5, 0.485], ["Si", "2c", 0.5, 0, 0.7444], ["As", "1a", 0, 0, 0.3481], ["As", "1b", 0.5, 0.5, 0.1229]], "relaxed_in": "r²SCAN", "before_relaxation": {"source": "a calculated one from the Open Quantum Materials Database", "space_group": "P4mm", "cell": {"a": 3.491, "c": 7.905}, "sites": [["Ti", "1a", 0, 0, 0], ["Nb", "1b", 0.5, 0.5, 0.4863], ["Si", "2c", 0.5, 0, 0.7458], ["As", "1a", 0, 0, 0.3475], ["As", "1b", 0.5, 0.5, 0.1238]]}}, "values": {"formation_energy_eV_per_atom": -0.659, "energy_above_hull_meV_per_atom": 16, "cohesive_energy_eV_per_atom": 5.02, "band_gap_eV": 0.0, "states_at_fermi_level_per_eV_per_atom": 0.31, "unenhanced_sommerfeld_coefficient_mJ_per_K2_per_mol_of_atoms": 0.73, "density_g_per_cm3": 6.02, "volume_Å3_per_atom": 15.93, "magnetic_order": "none", "dimensions_of_bonding": 3, "is_polar": true, "nearest_neighbours_Å": {"Si–Si": 2.46, "Ti–As": 2.65, "Nb–As": 2.69, "Nb–Si": 2.69}, "neighbours": {"Ti": "5 As (4 at 2.65 and 1 at 2.74 Å), 4 Si at 2.66 Å and 4 Ti at 3.48 Å", "Nb": "4 Si at 2.69 Å, 5 As (4 at 2.69 and 1 at 2.85 Å) and 4 Nb at 3.48 Å", "Si": "4 Si at 2.46 Å, 2 Ti at 2.66 Å and 2 Nb at 2.69 Å", "As1": "4 Nb at 2.69 Å, 1 Ti at 2.74 Å and 4 As at 3.04 Å", "As2": "4 Ti at 2.65 Å, 1 Nb at 2.85 Å and 4 As at 3.04 Å"}, "lowest_mixture_of_other_formulas": [{"formula": "NbSiAs", "space_group": "P4/nmm", "share_of_atoms": 0.5, "formation_energy_eV_per_atom": -0.644, "structure_is_from": "the Materials Project"}, {"formula": "TiAs", "space_group": "P6_3/mmc", "share_of_atoms": 0.333, "formation_energy_eV_per_atom": -1.06, "structure_is_from": "the Materials Project"}, {"formula": "Si", "share_of_atoms": 0.167}], "energy_above_that_mixture_meV_per_atom": 16}, "notes_on_the_results": {"notes": ["Through its 5 As, Ti shares edges with 4 Ti and 4 Nb, and corners with 4 Ti (Ti–As–Ti 137°). Through its 5 As, Nb shares edges with 4 Ti and 4 Nb, and corners with 4 Nb (Nb–As–Nb 133°). That count leaves out Si.", "The formation energy is relative to ω-Ti (lower in r²SCAN than its usual form), bcc Nb, diamond Si and black As (not its usual form).", "No lower state came from starting with parallel or opposed spins."]}, "run_times": {"relaxation_and_ground_state": ["The learned potential PET-MAD, first guess at the structure, which DFT may not use (6 atoms): 12 s on 4 vCPUs (AMD EPYC).", "r²SCAN single point, 13 runs: from 7 s (6 atoms, 300 k-points, light settings) to 38 s (12 atoms, 192 k-points, spin-polarised, light settings) on 4 vCPUs (AMD EPYC), summing to 3.8 min.", "r²SCAN relaxation (6 atoms, 384 k-points, 6 steps): 19 s on 4 vCPUs (AMD EPYC).", "r²SCAN single point with band energies (6 atoms, 486 k-points, bands at 214 k-points): 30 s on 4 vCPUs (AMD EPYC).", "Together these used 19 vCPU-minutes."]}}